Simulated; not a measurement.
{"material": "amorphous Co₆₅Nb₂₀Fe₁₅", "nominal_atomic_percent": {"Co": 65.0, "Fe": 15.0, "Nb": 20.0}, "how_its_cells_were_made": "The learned potential PET-OMat-S 1.0 cooled 4 melts of about 100 atoms (starting temperature 1800 to 1900 K) at 14 to 45 K/ps, with its pressure corrected to DFT's, to 45% of their starting temperature, and then to 300 K in a few ps. VASP, in r²SCAN at one k-point, with collinear spin from a ferromagnetic start, then relaxed each glass's atoms and volume at 0 K. So fast a quench leaves more disorder than a real glass has, and the composition may really crystallise or unmix.", "cell": "Number 4 of 4. One cell's values scatter about the glass's.", "atoms_in_the_cell": {"Co": 66, "Fe": 15, "Nb": 20}, "structure": {"method": "A learned potential's quench, relaxed in r²SCAN by VASP.", "cubic_cell_side_angstrom": 10.786, "positions_angstrom": {"Co": [[9.07, 1.41, 8.22], [6.08, 6.74, 2.78], [9.62, 9.35, 8.38], [3.4, 9.44, 3.43], [2.97, 5.62, 8.83], [7.99, 2.41, 3.61], [2.47, 5.22, 0.36], [0.09, 4.59, 0.36], [2.96, 9.95, 9.12], [1.08, 8.58, 8.11], [5.38, 6.19, 8.64], [3.53, 8.01, 7.58], [8.17, 9.6, 6.54], [1.02, 8.04, 3.4], [5.24, 10.71, 10.7], [2.13, 1.24, 2.97], [2.36, 7.95, 5.45], [0.1, 8.48, 5.99], [6.46, 6.34, 5.27], [2.61, 7.68, 9.73], [0.38, 2.22, 10.04], [8.08, 0.37, 4.68], [9.89, 4.17, 3.28], [1.51, 1.49, 5.75], [4.09, 0.37, 1.9], [7.35, 1.47, 10.52], [6.01, 4.16, 6.53], [4.3, 9.45, 5.51], [7.25, 4.16, 0.28], [2.12, 4.03, 7.03], [1.14, 2.99, 1.61], [5.72, 0.23, 3.57], [3.73, 3.16, 5.69], [5.16, 8.56, 9.55], [1.04, 5.53, 2.52], [10.06, 9.18, 1.59], [5.05, 4.89, 1.61], [6.74, 8.78, 4.29], [7.35, 4.59, 2.63], [6.0, 2.31, 4.74], [2.28, 10.06, 6.73], [4.12, 2.38, 3.33], [7.91, 8.2, 1.92], [0.82, 9.36, 10.36], [1.36, 10.14, 4.53], [6.16, 10.77, 5.9], [0.03, 4.59, 6.22], [9.39, 7.99, 10.42], [3.27, 9.08, 0.64], [4.26, 3.76, 8.02], [7.39, 9.43, 10.68], [9.22, 3.26, 9.71], [3.62, 2.79, 0.86], [8.88, 5.55, 9.69], [2.41, 3.31, 9.57], [0.16, 0.76, 1.2], [2.47, 5.59, 4.79], [4.53, 10.47, 7.66], [8.25, 6.65, 3.71], [8.42, 7.44, 5.92], [0.47, 6.74, 9.77], [4.51, 7.33, 4.61], [7.38, 5.86, 7.52], [0.77, 0.28, 8.53], [8.95, 3.98, 7.5], [1.56, 6.41, 7.11]], "Fe": [[1.07, 7.48, 1.08], [4.67, 1.85, 9.54], [4.08, 5.8, 6.55], [4.78, 4.38, 10.23], [5.26, 1.83, 7.05], [3.7, 0.85, 5.1], [0.5, 4.63, 8.81], [4.3, 6.8, 0.21], [2.8, 1.55, 7.79], [1.56, 9.88, 2.04], [7.66, 1.97, 6.46], [2.97, 4.22, 2.55], [0.34, 2.52, 7.65], [7.63, 7.94, 8.75], [9.76, 2.54, 5.48]], "Nb": [[9.45, 0.14, 10.33], [7.86, 0.05, 2.12], [6.84, 3.29, 8.78], [6.84, 6.61, 0.15], [1.31, 3.42, 4.29], [5.48, 8.92, 1.84], [9.37, 9.0, 3.98], [9.46, 6.2, 1.58], [10.39, 1.05, 3.47], [9.85, 6.66, 7.66], [5.97, 8.16, 6.87], [5.06, 4.7, 4.12], [2.34, 0.82, 0.02], [3.29, 6.91, 2.59], [8.14, 4.5, 5.16], [6.88, 10.75, 8.5], [6.02, 2.36, 1.68], [10.28, 0.13, 6.26], [10.61, 6.33, 4.65], [9.13, 2.74, 1.34]]}}, "density": {"method": "The volume that VASP's r²SCAN gave after the learned potential's quench.", "known_error": "Against 31 measured amorphous metals it was 3% high on average, and its root-mean-square error in a change was 9%.", "g_per_cm3": 8.71}}